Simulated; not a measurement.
{"formula": "Cu2IrGa", "space_group": "P4/mmm", "property": "electric field gradients and quadrupole couplings", "method": {"name": "r²SCAN", "program": "dft", "known_error": "These runs use's own PAW data, which differ from the ground state's."}, "notes": ["The gradients are for atoms at rest. Vzz is the tensor's principal value of largest size. A coupling is the size of eQVzz/h, for the isotope's tabulated quadrupole moment Q (Stone, IAEA, INDC(NDS)-0833, 2021).", "Spin–orbit coupling is left out, which can move the gradients at and beside Ir. In our tests it moved some heavy elements' by next to nothing, and Bi's in Bi₂Se₃ by over half."], "caution": "Some of these results are doubtful; see the notes after them.", "structure": {"cell": {"a": 3.635, "c": 3.875}, "sites": [["Cu", "2e", 0, 0.5, 0.5], ["Ir", "1a", 0, 0, 0], ["Ga", "1c", 0.5, 0.5, 0]], "relaxed_in": "r²SCAN", "starting_structure": "a calculated one from the Alexandria database"}, "values": {"sites": {"Cu": {"Vzz_1e21_V_per_m2": 5.07, "asymmetry": 0.71, "isotope": "63Cu", "quadrupole_coupling_size_MHz": 27.0, "highest_NQR_line_MHz": 14.6}, "Ir": {"Vzz_1e21_V_per_m2": -18.2, "asymmetry": 0.0, "Vzz_axis": "along c", "isotope": "191Ir", "quadrupole_coupling_size_MHz": 359, "highest_NQR_line_MHz": 179}, "Ga": {"Vzz_1e21_V_per_m2": 7.2, "asymmetry": 0.0, "isotope": "69Ga", "quadrupole_coupling_size_MHz": 29.8, "highest_NQR_line_MHz": 14.9}}}, "ground_state": {"method": "r²SCAN", "program": "dft", "energy_above_hull_meV_per_atom": 15, "magnetic_order": "none"}, "notes_on_the_results": {"notes": ["By Löwdin's projections in the DFT code, Ir's d orbitals hold 8.29 electrons, and dxy + dx²−y² − (dxz + dyz)/2 − dz² is −0.13, with z along the axis of Vzz. These counts move charge from anions to cations, so they compare only between sites with like neighbours, and to about 0.03 electron. A positive imbalance makes Vzz more positive, but uneven p orbitals, which aren't counted, often outweigh it.", "The gradient at Ir is less sure than the known error says.", "At Cu and Ga, a coarser mesh of k-points may change the gradient by up to a quarter, or by 0.04 × 10²¹ V/m² where it is small."]}, "run_times": {"this_property": ["r²SCAN single point with electric field gradients (4 atoms, 19,360 k-points): 51 s on 4 vCPUs (Intel Xeon).", "r²SCAN single point with electric field gradients on a coarser k-mesh as a check (4 atoms, 7,680 k-points): 26 s on 4 vCPUs (Intel Xeon).", "r²SCAN single point (4 atoms, 3,888 k-points): 25 s on 4 vCPUs (AMD EPYC).", "Together these used 6.8 vCPU-minutes."]}}